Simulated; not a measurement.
{"defect": "a vacancy of O", "passivant": "H and NH₂", "place": "0.3 Å into the Si₀.₇₅Ge₀.₂₅ from interface 1, strained Si₀.₇₅Ge₀.₂₅(001) under SiO₂", "stack": "SiO₂ on strained Si₀.₇₅Ge₀.₂₅(001)", "series": ["the passivants of one O vacancy (at O208, a vacancy of O) in a stack of SiO₂ on strained Si₀.₇₅Ge₀.₂₅(001), by the passivant"], "model": "The clean cell has 208 atoms and is 10.9 × 10.9 Å in the plane. It repeats 18 Å of Si₀.₇₅Ge₀.₂₅ and 12 Å of amorphous SiO₂, with no vacuum. In the plane the Si₀.₇₅Ge₀.₂₅ has r²SCAN's lattice constant of Si (a = 5.444 Å). The alloy is ordered, but its atoms that bond to the film's anions are all Si, and so are those that bear H. Its band edges are those of a 16-atom cell of another order, which in r²SCAN lay within 0.06 eV (about 10% of the gap) of the mean of six random 64-atom ones. The film is one small, fully bonded network of about 2.2 g/cm³, which stands in for the glass. The channel's atoms with one, two and three bonds to O number 2, 5 and 2 at interface 1, and 2, 5 and 0 at interface 2. The cell has the bonds of a model of SiO₂ on Si(001). That is one of 48 networks that were annealed by switching bonds under a model of springs, with six H atoms on chosen sorts of site. The learned potential PET-MAD relaxed the lowest, and r²SCAN chose among eight for a low energy, a clean gap, a small field in the channel and a usual density. The cell was aged until 47 anneals and pushes with PET-MAD proposed nothing that r²SCAN put 0.01 eV lower. r²SCAN then relaxed its atoms and its period. A real interface has many local structures, and this is only one. The disorder of so small a cell leaves a built-in field of about 0.5 V/nm in the film, in HSE06, which shifts its levels with depth. The alloy's order has two planes of pure Si and two of half Ge in turn, which a trend with depth will follow. The three planes beside interface 2 have no Ge.", "method": "Plane-wave PAW DFT in our DFT code, with waves that fade out about a cutoff of 510 eV and end at 561, the one k-point (¼, ¼, ¼) and 0.01 eV of Gaussian smearing. The meta-GGA r²SCAN and the screened hybrid HSE06 each relaxed all the atoms, at a fixed lattice. The learned potential PET-MAD, which knows no charge, relaxed 46 starts of the bare defect and 74 with the passivant, and proposed their forms. Rough neutral single points, and then the relaxed states' orbitals, suggested which charges could be stable with the Fermi level between about -1.6 and 2.5 eV on HSE06's scale below. No charge past ±4 was tried, nor past ±2 in a cell that differs from the clean one only by an O atom or an added H. r²SCAN relaxed the likeliest forms, and any that were built by rule, with the charge +2, +1 or 0 when bare and +2, +1 or 0 with the passivant. In each charge that the bare defect or the passivated one held, it also relaxed any new form among the lowest two that another learned potential found from those forms and 32 or more distortions. For the bare and the passivated defect that search had two rounds, whose starts and forms are counted together, repeats included. The second had more and other distortions, and handed up to twice as many forms to r²SCAN. HSE06 relaxed the lowest of them, and further starts. Each charge's lowest state was then solved again with a free spin and a search for lower electronic states. A charge counts only if it stays at the defect, and its periodic images are removed by this study's own solution of Komsa and Pasquarello's model for layered dielectrics. The single points are only of the charges that HSE06 holds. So small a cell can't show a shallow level. A layer's band edges are calculated apart, in the same functional on a k-mesh, and lined up by the potential at its inner atoms. They are the bulk material's, and lack a thin layer's confinement, though a monolayer's are those of the lone sheet. A crystal's have r²SCAN's shift from spin–orbit coupling, which nothing else has, and a glass's lie in the tails of its bands. No energy has vibrations or temperature.", "known_errors": "Against 10 measured activation energies of H₂'s reaction with dangling bonds and of the H's loss, with zero-point terms, HSE06 was 0.35 eV off on average (16% of their size). That missed our marks, but beat predicting no change between like cases. The others' mean misses were: HISS 0.36 eV (17%), r²SCAN 0.39 eV (18%). At the Si and Ge of a channel, its barriers counted from H₂ in the gas were on average 0.33 eV too low (21%), and its energies to free an H atom 0.48 eV too high (18%). Some of the measured barriers count from H₂ dissolved in the oxide, which could move that first error by 0.1 eV (6%) either way. Those are all in Si, SiGe, SiC or SiO₂, and no other material's, passivant's or step's energy was checked. r²SCAN's anharmonic X–H stretches were on average 2.6% from 12 measured ones, some of them on free surfaces. That failed our check, as it did no better between like cases than predicting no change. Against 10 measured levels of dangling bonds at Si and SiC under SiO₂, HSE06 was 0.58 eV off on average (28% of the gap). That failed our check, as it did no better between like cases than predicting no change. On Si its +1/0 levels were on average 0.31 eV too low (28%), and its 0/−1 levels 0.13 eV too high (12%). On SiC those of a C adatom over a second-layer C, which may not be the measured centre, were 2.01 eV too high (62%). Against 46 measured levels of main-group defects in bulk crystals, placed in the middle of such stacks' channels, HSE06 gave a value for 43, and was 0.13 eV off on average (7% of the gap). That missed our marks, but beat predicting no change between like cases. Against 24 measured levels of transition metals placed likewise, HSE06 was 0.18 eV off on average (13% of the gap). That passed our check. Against 9 measured levels in insulators, which are less surely assigned, HSE06 gave a value for 7, and was 0.54 eV off on average (8% of the insulator's calculated gap), mostly too low. That missed our marks, but beat predicting no change between like cases. Against 36 measured valence offsets at insulators, HSE06 was 0.73 eV off on average (36% of their size), mostly too low. That missed our marks, but beat predicting no change between like cases. HSE06's isotropic hyperfine couplings were a median of 22% from 9 measured ones. That missed our marks, but beat predicting no change between like cases. A 4×4 k-mesh moved r²SCAN's formation energies of seven defects by up to 0.03 eV (about 1%) in a stack on Si that is 12 Å wide, and a Si vacancy's by 0.18 eV (about 5%) in one of 11 Å. The search for forms had one round unless the method says two, and it can miss a lower one, above all in a glass. After one round, a harder search put some charge over 0.1 eV lower in r²SCAN in 18 of 70 random defects, by 0.55 eV on average (19% of those formation energies) and up to 1.3. After two, a third round did so in 8 of 50 others, by 0.47 eV on average (23% of those formation energies) and up to 1.0. A state with fewer than two unpaired electrons had our DFT code's light search for lower electronic states, and its standard one lowered none of 180 such states. In 139 defects, VASP's r²SCAN levels on the same structures differed by 0.02 eV on average (0.8% of the first layer's HSE06 gap). In 73 cases drawn at random, a wider search from another seed found a passivated form over 0.1 eV lower in r²SCAN for 21, by up to 3.44 eV (74% of its binding energy). In 69 cases, VASP's r²SCAN binding energy on the same structures differed by 0.03 eV on average (0.5%).", "notes": ["In each charge the search preferred forms in which each group stays whole. One with other bonds can be lower.", "Bare: Other charges were tried only in r²SCAN, which gave none that HSE06 took up. This cell can't show a shallow level.", "With the passivant: At a level outside the gap of Si₀.₇₅Ge₀.₂₅, one of the two charges would in time give its carrier to those bands. It stays at the defect here, since this thin cell's gap is wider or its own atoms hold it."], "conventions": "Edges, levels and orbitals count from each functional's own valence edge of Si₀.₇₅Ge₀.₂₅, where that layer comes nearest to the bare defect. A built-in field makes that edge vary with depth, which moves any energy that changes the charge. A binding energy is what it takes to remove the passivant, and a reaction energy is negative where passivation gives energy off. An energy at an edge or at mid-gap has the Fermi level there in Si₀.₇₅Ge₀.₂₅, and each defect in its lowest held charge. Atoms keep their numbers in the clean stack, added ones follow those, and z runs across the layers. Each near atom is at its periodic image nearest the defect, so a bond may cross the cell's edge. An IAO charge is an atom's charge in our DFT code's intrinsic atomic orbitals.", "band_edges_eV": {"HSE06": {"Si₀.₇₅Ge₀.₂₅": {"valence": 0.0, "conduction": 0.91}, "amorphous SiO₂": {"valence": -3.75, "conduction": 3.72}}, "HISS": {"Si₀.₇₅Ge₀.₂₅": {"valence": 0.0, "conduction": 1.17}, "amorphous SiO₂": {"valence": -4.27, "conduction": 4.27}}, "TASK": {"Si₀.₇₅Ge₀.₂₅": {"valence": 0.0, "conduction": 0.84}, "amorphous SiO₂": {"valence": -3.57, "conduction": 4.93}}, "r²SCAN": {"Si₀.₇₅Ge₀.₂₅": {"valence": 0.0, "conduction": 0.57}, "amorphous SiO₂": {"valence": -3.15, "conduction": 3.21}}, "G₀W₀ from HSE06, in the bulk crystal, on HSE06's scale, with no like correction to the defect's levels": {"known_error": "G₀W₀'s edges aren't shown to be better than the hybrids'. It has no vertex terms or vibrations, its gap of Si is 1.41 eV, or 26% over the 1.12 measured at room temperature, and a start from r²SCAN made seven crystals' gaps 6 to 15% narrower.", "Si₀.₇₅Ge₀.₂₅": {"valence": -0.55, "conduction": 0.63}}}, "binding_energy_eV": {"against a free H atom and a free NH₂ radical": {"with both in charge 0": {"HSE06": 5.56, "HISS": 5.77, "r²SCAN": 5.72}, "at the valence edge": {"HSE06": 5.56, "HISS": 5.9, "r²SCAN": 5.72}, "at mid-gap": {"HSE06": 5.56, "HISS": 5.77, "r²SCAN": 5.72}, "at the conduction edge": {"HSE06": 5.56, "HISS": 5.77, "r²SCAN": 5.72}}}, "reaction_energy_at_mid-gap_eV": {"exchanging atoms with H₂ molecules and N₂ molecules": {"HSE06": -1.81, "HISS": -2.15, "r²SCAN": -1.9}, "from NH₃": {"HSE06": -0.7, "HISS": -0.93, "r²SCAN": -0.91}}, "effect on the gap of Si₀.₇₅Ge₀.₂₅": {"bare, it is neutral across the gap; with the passivant, it is neutral across the gap": ["HSE06", "TASK", "r²SCAN"], "bare, it is neutral across the gap; with the passivant, it has a deep level in the gap": ["HISS"]}, "lowest_held_charges_as_the_Fermi_level_rises_through_that_gap": {"bare": {"HSE06": ["0"], "HISS": ["0"], "TASK": ["0"], "r²SCAN": ["0"]}, "passivated": {"HSE06": ["0"], "HISS": ["+2", "0"], "TASK": ["0"], "r²SCAN": ["0"]}}, "charge_transition_levels_eV": {"bare": "No deep level was found.", "passivated": {"+2/+1, which are never the lowest together in HSE06": {"HSE06": 0.22, "HISS": 0.34, "TASK": -0.12, "r²SCAN": 0.02}, "+2/0": {"HSE06": -0.08, "HISS": 0.07, "TASK": -0.44, "r²SCAN": -0.28}, "+1/0, which are never the lowest together in HSE06": {"HSE06": -0.37, "HISS": -0.21, "TASK": -0.75, "r²SCAN": -0.59}}}, "agreement_of_the_functionals": {"spread_of_the_binding_energy_at_mid-gap": "0.21 eV, or 4% of HSE06's binding energy", "all_give_the_reaction_with_the_elements_one_sign": true}, "bare_at_mid-gap_in_HSE06": [{"charge": "0", "net_spin_moment_mu_B": 0, "atoms": [{"atom": "Si99", "bonds_angstrom": {"O190": 1.657, "Si92": 2.364, "Ge91": 2.4, "Si98": 2.597}, "bond_angles_degrees": [99.2, 102.8, 105.1, 107.9, 111.4, 128.0], "iao_charge": 0.58, "iao_charge_in_the_clean_stack": 1.11}, {"atom": "Si98", "bonds_angstrom": {"O203": 1.659, "Ge95": 2.323, "Si90": 2.325, "Si99": 2.597}, "bond_angles_degrees": [97.2, 101.6, 107.9, 109.1, 111.8, 129.1], "iao_charge": 0.58, "iao_charge_in_the_clean_stack": 1.08}], "distances_across_the_defect_angstrom": {"Si99–Si98": 2.6}, "new_bonds_angstrom": {"Si98–Si99": 2.6}, "largest_move_of_a_host_atom_angstrom": {"within 5 Å": 0.28, "beyond": 0.21}, "included_correction_for_periodic_images_eV": 0.0}], "passivated_in_HSE06": [{"charge": "+2", "net_spin_moment_mu_B": 0, "atoms": [{"atom": "H209", "bonds_angstrom": {"Si90": 1.581, "Si82": 1.7}, "bond_angles_degrees": [145.8], "iao_charge": -0.14}, {"atom": "N210", "bonds_angstrom": {"H212": 1.026, "H211": 1.034, "Si98": 1.865, "Si99": 1.877}, "bond_angles_degrees": [104.3, 104.7, 106.3, 106.6, 108.9, 124.4], "iao_charge": -0.8}, {"atom": "H211", "bonds_angstrom": {"N210": 1.034}, "iao_charge": 0.34}, {"atom": "H212", "bonds_angstrom": {"N210": 1.026}, "iao_charge": 0.35}, {"atom": "Si99", "bonds_angstrom": {"O190": 1.615, "N210": 1.877, "Si92": 2.339, "Ge91": 2.384}, "bond_angles_degrees": [97.5, 106.8, 108.6, 112.4, 115.1, 116.2], "iao_charge": 0.93, "iao_charge_in_the_clean_stack": 1.11}, {"atom": "Si98", "bonds_angstrom": {"O203": 1.608, "N210": 1.865, "Ge95": 2.291, "Si90": 2.309}, "bond_angles_degrees": [95.4, 101.6, 110.2, 112.8, 114.1, 120.4], "iao_charge": 0.92, "iao_charge_in_the_clean_stack": 1.08}, {"atom": "Si82", "bonds_angstrom": {"H209": 1.7, "Si77": 2.343, "Si74": 2.363, "Ge93": 2.366}, "bond_angles_degrees": [88.1, 106.9, 110.3, 115.3, 115.5, 116.7], "iao_charge": 0.25, "iao_charge_in_the_clean_stack": 0.0}, {"atom": "Si90", "bonds_angstrom": {"H209": 1.581, "O108": 1.657, "Si98": 2.309, "Si81": 2.347}, "bond_angles_degrees": [90.8, 108.5, 108.6, 109.4, 117.3, 120.8], "iao_charge": 0.7, "iao_charge_in_the_clean_stack": 0.47}], "distances_across_the_defect_angstrom": {"Si99–Si98": 3.31}, "new_bonds_angstrom": {"Si82–H209": 1.7, "Si90–H209": 1.58, "Si98–N210": 1.87, "Si99–N210": 1.88, "N210–H211": 1.03, "N210–H212": 1.03}, "broken_bonds_angstrom": {"Si82–Si90": 3.14}, "largest_move_of_a_host_atom_angstrom": {"within 5 Å": 0.4, "beyond": 0.14}, "localised_orbitals": [{"eV": 0.44, "spin": "both", "filling": 0.0, "share_on_the_near_atoms": 0.65, "largest_shares": {"Si82": 0.22, "H209": 0.11, "Si90": 0.11, "Si74": 0.04}}], "included_correction_for_periodic_images_eV": 0.16}, {"charge": "+1", "net_spin_moment_mu_B": 1, "atoms": [{"atom": "H209", "bonds_angstrom": {"Ge103": 1.554}, "iao_charge": -0.08}, {"atom": "N210", "bonds_angstrom": {"H212": 1.025, "H211": 1.028, "Si99": 1.877, "Si98": 1.891}, "bond_angles_degrees": [102.8, 104.5, 105.5, 107.1, 108.2, 126.8], "iao_charge": -0.8}, {"atom": "H211", "bonds_angstrom": {"N210": 1.028}, "iao_charge": 0.34}, {"atom": "H212", "bonds_angstrom": {"N210": 1.025}, "iao_charge": 0.35}, {"atom": "Si99", "bonds_angstrom": {"O190": 1.627, "N210": 1.877, "Si92": 2.331, "Ge91": 2.379}, "bond_angles_degrees": [98.7, 105.9, 109.1, 113.5, 113.9, 115.2], "iao_charge": 0.93, "iao_charge_in_the_clean_stack": 1.11}, {"atom": "Si98", "bonds_angstrom": {"O203": 1.623, "N210": 1.891, "Ge95": 2.312, "Si90": 2.327}, "bond_angles_degrees": [99.0, 99.1, 111.3, 114.4, 115.0, 116.6], "iao_charge": 0.9, "iao_charge_in_the_clean_stack": 1.08}, {"atom": "Ge95", "bonds_angstrom": {"Si98": 2.312, "Si84": 2.341, "Si85": 2.361}, "bond_angles_degrees": [100.8, 105.1, 117.8], "iao_charge": -0.17, "iao_charge_in_the_clean_stack": -0.18}, {"atom": "Ge103", "bonds_angstrom": {"H209": 1.554, "Si105": 2.342, "Si125": 2.394, "Si96": 2.44}, "bond_angles_degrees": [86.9, 97.8, 107.3, 114.0, 116.5, 124.0], "iao_charge": -0.19, "iao_charge_in_the_clean_stack": -0.24}], "distances_across_the_defect_angstrom": {"Si99–Si98": 3.37}, "new_bonds_angstrom": {"Si98–N210": 1.89, "Si99–N210": 1.88, "Ge103–H209": 1.55, "N210–H211": 1.03, "N210–H212": 1.02}, "broken_bonds_angstrom": {"Ge95–Ge103": 3.31}, "largest_move_of_a_host_atom_angstrom": {"within 5 Å": 0.49, "beyond": 0.2}, "hirshfeld_spins": {"Ge95": 0.41, "Ge103": 0.07, "Si85": 0.07}, "hyperfine_couplings_MHz": [{"atom": "Ge95", "isotope": "Ge-73", "isotropic": -169.5, "principal_values": [-215.5, -147.3, -145.8]}, {"atom": "Si77", "isotope": "Si-29", "isotropic": -37.8, "principal_values": [-46.6, -34.4, -32.6]}, {"atom": "Si76", "isotope": "Si-29", "isotropic": -35.5, "principal_values": [-44.7, -31.6, -30.3]}, {"atom": "Ge103", "isotope": "Ge-73", "isotropic": -31.4, "principal_values": [-39.0, -28.3, -26.9]}], "localised_orbitals": [{"eV": 0.6, "spin": "down", "filling": 0.0, "share_on_the_near_atoms": 0.54, "largest_shares": {"Ge95": 0.3, "Si85": 0.07, "Si84": 0.06, "H209": 0.05}}], "included_correction_for_periodic_images_eV": 0.08}, {"charge": "0", "net_spin_moment_mu_B": 0, "atoms": [{"atom": "H209", "bonds_angstrom": {"Si99": 1.532}, "iao_charge": -0.21}, {"atom": "N210", "bonds_angstrom": {"H211": 1.014, "H212": 1.015, "Si98": 1.744}, "bond_angles_degrees": [106.6, 111.9, 115.1], "iao_charge": -0.9}, {"atom": "H211", "bonds_angstrom": {"N210": 1.014}, "iao_charge": 0.32}, {"atom": "H212", "bonds_angstrom": {"N210": 1.015}, "iao_charge": 0.31}, {"atom": "Si99", "bonds_angstrom": {"H209": 1.532, "O190": 1.651, "Si92": 2.308, "Ge91": 2.343}, "bond_angles_degrees": [91.4, 92.4, 98.1, 113.9, 120.0, 124.6], "iao_charge": 0.72, "iao_charge_in_the_clean_stack": 1.11}, {"atom": "Si98", "bonds_angstrom": {"O203": 1.632, "N210": 1.744, "Ge95": 2.293, "Si90": 2.306}, "bond_angles_degrees": [103.3, 104.0, 109.6, 110.7, 112.8, 116.6], "iao_charge": 0.96, "iao_charge_in_the_clean_stack": 1.08}], "distances_across_the_defect_angstrom": {"Si99–Si98": 3.99}, "new_bonds_angstrom": {"Si98–N210": 1.74, "Si99–H209": 1.53, "N210–H211": 1.01, "N210–H212": 1.02}, "largest_move_of_a_host_atom_angstrom": {"within 5 Å": 0.8, "beyond": 0.26}, "included_correction_for_periodic_images_eV": 0.0, "near_atoms_angstrom": {"N210": [0.66, -0.56, 0.09], "H211": [-0.01, -1.11, 0.61], "H212": [1.03, 0.12, 0.74], "Si99": [-1.19, 1.01, -0.9], "O190": [-1.37, 1.14, 0.73], "Si98": [1.85, -1.56, -0.7], "Si92": [0.43, 2.11, -2.14], "Ge91": [-2.27, -0.71, -2.07], "H209": [-2.27, 2.02, -1.32], "O200": [2.3, 1.47, 1.98], "O108": [-0.15, -3.41, -0.35], "Si131": [-2.72, 1.62, 1.47], "O203": [2.78, -2.32, 0.39], "Si90": [0.58, -3.1, -1.85], "Ge95": [3.35, -0.34, -1.95], "Si105": [2.92, 2.49, 0.83], "O166": [-0.84, -1.09, 3.86], "O183": [0.6, 1.21, 3.93], "Si117": [2.12, 1.62, 3.59], "O196": [-3.39, 2.91, 0.74], "Si83": [-0.97, 3.39, -3.5], "Si88": [-3.72, 0.68, -3.35], "Si104": [-3.85, 3.6, -0.69], "Si89": [-2.39, 4.65, -2.19], "Si96": [-5.03, 2.1, -1.98]}}], "hydrogen's_vibrations_in_r²SCAN": {"charge": "0", "stretches_with_only_that_bond's_atoms_moving_per_cm": [{"bond": "Si99–H209", "length_angstrom": 1.528, "with_H": {"harmonic": 1921, "anharmonic_fundamental": 1835}, "with_D": {"harmonic": 1382, "anharmonic_fundamental": 1337}}, {"bond": "N210–H212", "length_angstrom": 1.017, "with_H": {"harmonic": 3472, "anharmonic_fundamental": 3316}, "with_D": {"harmonic": 2537, "anharmonic_fundamental": 2453}}]}, "higher_forms_with_the_passivant": {"charge +2": {"HSE06": [{"eV_higher": 0.04, "net_spin_moment_mu_B": 0, "new_bonds_angstrom": {"Si90–O107": 1.89, "Si90–H209": 1.84, "Si98–H209": 1.51, "Si98–N210": 1.84, "Si99–N210": 1.89, "N210–H211": 1.03, "N210–H212": 1.02}, "broken_bonds_angstrom": {"Si90–Si98": 3.17}}], "r²SCAN": [{"eV_higher": 0.09, "net_spin_moment_mu_B": 0, "new_bonds_angstrom": {"Si90–O107": 1.92, "Si90–H209": 1.81, "Si98–H209": 1.51, "Si98–N210": 1.84, "Si99–N210": 1.9, "N210–H211": 1.03, "N210–H212": 1.03}, "broken_bonds_angstrom": {"Si90–Si98": 3.15}}, {"eV_higher": 0.3, "net_spin_moment_mu_B": 0, "new_bonds_angstrom": {"Ge95–H209": 1.79, "Si98–N210": 1.87, "Si99–N210": 1.89, "Ge103–H209": 1.64, "N210–H211": 1.03, "N210–H212": 1.03}, "broken_bonds_angstrom": {"Ge95–Ge103": 3.25}}, {"eV_higher": 0.64, "net_spin_moment_mu_B": 0, "new_bonds_angstrom": {"Si90–N210": 1.91, "Si98–H209": 1.47, "Si99–N210": 1.83, "N210–H211": 1.02, "N210–H212": 1.03}, "broken_bonds_angstrom": {"Si82–Si90": 3.8}}, {"eV_higher": 0.69, "net_spin_moment_mu_B": 0, "new_bonds_angstrom": {"Ge95–H209": 1.7, "Si98–H209": 1.51, "Si98–N210": 1.84, "Si99–N210": 1.91, "N210–H211": 1.03, "N210–H212": 1.03}, "broken_bonds_angstrom": {"Ge95–Si98": 2.91}}, {"eV_higher": 0.77, "net_spin_moment_mu_B": 0, "new_bonds_angstrom": {"Si98–N210": 1.86, "Si99–N210": 1.9, "O203–H209": 0.99, "N210–H211": 1.03, "N210–H212": 1.03}}]}, "charge +1": {"r²SCAN": [{"eV_higher": 0.11, "net_spin_moment_mu_B": 1, "new_bonds_angstrom": {"Si90–Ge95": 2.47, "Si98–H209": 1.46, "Si98–N210": 1.86, "Si99–N210": 1.88, "N210–H211": 1.03, "N210–H212": 1.03}, "broken_bonds_angstrom": {"Si90–Si98": 3.55, "Ge95–Ge103": 4.18}}, {"eV_higher": 0.33, "net_spin_moment_mu_B": 1, "new_bonds_angstrom": {"Si98–H209": 1.51, "Si98–N210": 1.9, "Si99–N210": 1.87, "N210–H211": 1.03, "N210–H212": 1.02}}, {"eV_higher": 0.41, "net_spin_moment_mu_B": 1, "new_bonds_angstrom": {"Si90–N210": 1.92, "Si98–H209": 1.47, "Si99–N210": 1.83, "N210–H211": 1.02, "N210–H212": 1.02}, "broken_bonds_angstrom": {"Si82–Si90": 3.66}}]}, "charge 0": {"r²SCAN": [{"eV_higher": 0.57, "net_spin_moment_mu_B": 0, "new_bonds_angstrom": {"Si98–H209": 1.55, "Si98–N210": 1.97, "Si99–N210": 1.84, "N210–H211": 1.02, "N210–H212": 1.02}}, {"eV_higher": 0.72, "net_spin_moment_mu_B": 0, "new_bonds_angstrom": {"Si98–N210": 1.93, "Si99–N210": 1.87, "Ge103–H209": 1.54, "N210–H211": 1.03, "N210–H212": 1.03}, "broken_bonds_angstrom": {"Ge95–Ge103": 3.29}}]}}, "run_times": ["r²SCAN relaxation in our DFT code, 12 runs (207 to 208 atoms): 37 to 390 s each on 16 vCPUs (AMD EPYC, Intel Xeon).", "search of the defect's forms with the learned potential PET-MAD, 4 runs (207 to 211 atoms): 164 to 356 s each on 16 vCPUs (AMD EPYC, Intel Xeon).", "r²SCAN single point with a search for lower states in our DFT code, 2 runs (207 to 208 atoms): 97 to 102 s each on 16 vCPUs (AMD EPYC).", "r²SCAN rough single points on the proposed forms in our DFT code, 12 runs (207 to 211 atoms): 26 to 107 s each on 16 vCPUs (AMD EPYC, AMD EPYC 9755, Intel Xeon 6975P-C).", "relaxations with a learned potential, and not DFT, 8 runs (207 to 211 atoms): 7 to 14 s each on one shared H100.", "HSE06 relaxation in our DFT code (208 atoms): 221 s on 16 vCPUs (AMD EPYC).", "HSE06 single point with a search for lower states in our DFT code, 4 runs (208 to 211 atoms): 29 to 34 s each on one H100.", "HSE06 relaxation in our DFT code (207 atoms): 17 s on one H200.", "HSE06 single point with a search for lower states in our DFT code (207 atoms): 34 s on one H200.", "HISS single point with a search for lower states in our DFT code, 2 runs (207 to 208 atoms): 49 to 58 s each on one H200.", "TASK single point with a search for lower states in our DFT code, 2 runs (207 to 208 atoms): 91 to 122 s each on 16 vCPUs (AMD EPYC, Intel Xeon).", "r²SCAN relaxation in our DFT code, 27 runs (208 to 211 atoms): 11 to 31 s each on one H100.", "r²SCAN single point with a search for lower states in our DFT code, 4 runs (211 atoms): 11 to 13 s each on one H100.", "HSE06 relaxation in our DFT code, 6 runs (211 atoms): 15 to 29 s each on one H100.", "HISS single point with a search for lower states in our DFT code, 3 runs (211 atoms): 44 to 46 s each on one H100.", "TASK single point with a search for lower states in our DFT code, 3 runs (211 atoms): 11 to 13 s each on one H100.", "r²SCAN displacements of hydrogen in our DFT code (211 atoms): 603 s on 16 vCPUs (Intel Xeon 6975P-C)."]}